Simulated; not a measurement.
{"formula": "Ca2Pt4ZnSi3", "space_group": "P-4m2", "property": "optical response and colour of a metal", "method": {"name": "r²SCAN", "program": "dft", "known_error": "In our tests on 21 metals, its reflectance near 633 nm missed the measured one by 4 percentage points in the median, but by 19 to 28 in copper, TiN and AuAl₂, and in an earlier test by 38 in VN."}, "notes": ["The spectrum is that of independent particles, without local fields or spin–orbit coupling. The free electrons' damping isn't calculated, but taken as 0.1 eV. The transitions between bands are smeared by 0.1 eV, and their lifetimes, which would smooth peaks and dips, are left out.", "A reflectance is a flat surface's at normal incidence, and the colour is that of its mirror reflection in daylight. They and ε are means over polarisations. The film is free-standing and has that mean ε, and the sunlight is AM1.5G. The sphere is far smaller than the wavelength, and a value for a range is a mean over photon energy.", "The lowest plasmon is taken as the first energy at which ε₁ rises through zero with an ε₂ under 2, or under 5 if that zero is sharp. The strongest peak of energy loss can lie far higher. Over 8 eV ε₁ often grazes zero, so the plasmon can be many eV wide, and another zero could have counted. Its energy hasn't been tested against measurement."], "structure": {"cell": {"a": 4.222, "c": 9.899}, "sites": [["Ca", "2g", 0, 0.5, 0.2533], ["Pt", "1a", 0, 0, 0], ["Pt", "1b", 0.5, 0.5, 0], ["Pt", "2g", 0, 0.5, 0.6346], ["Zn", "1c", 0.5, 0.5, 0.5], ["Si", "1d", 0, 0, 0.5], ["Si", "2g", 0, 0.5, 0.8723]], "relaxed_in": "r²SCAN", "starting_structure": "a calculated one from the Alexandria database"}, "values": {"unscreened_plasma_energy_of_free_electrons_eV": 4.65, "least_unscreened_plasma_energy_over_polarisations_eV": 3.51, "polarisation_of_plasmon_and_onset": "across c", "lowest_plasmon_eV": 15.0, "interband_onset_eV": null, "reflectance_percent": {"450 nm": 48, "550 nm": 55, "633 nm": 63, "650 nm": 64}, "permittivity_at_633_nm": {"ε1": -9.6, "ε2": 13}, "interband_ε2": {"0.5 eV": 91, "0.75 eV": 54, "1 eV": 35, "1.25 eV": 22, "1.5 eV": 17, "2 eV": 12, "3 eV": 8.9, "5 eV": 5.9}, "plasmonic_quality_−ε1/ε2_at_633_nm": 0.73, "colour_CIELAB": {"L*": 80, "a*": 1, "b*": 8, "C*": 8}, "sunlight_absorbed_by_an_opaque_piece_percent": 36, "daylight_through_a_10_nm_film_percent": 37, "width_of_hyperbolic_range_eV": 0.0, "absorption_of_a_small_sphere_in_water_um2_per_um3": {"400 to 700 nm": 25, "700 to 1350 nm": 5.9}, "mean_interband_ε2_from_800_to_2500_nm": 39}, "ground_state": {"method": "r²SCAN", "program": "dft", "energy_above_hull_meV_per_atom": 0, "magnetic_order": "none"}, "notes_on_the_results": {"notes": ["The DFT code found the electrons' ground state again for the spectrum, with its own PAW datasets, at the structure that an earlier build had relaxed. The spectrum's ε₁ includes, at each photon energy, the part from the empty bands above those that are summed, and from the atoms' cores where their datasets allow that.", "The free electrons' plasma energy is 4.65 eV (5.1 across c and 3.5 along c). The plasmon is given for light polarised across c, where the crystal conducts best. That polarisation's ε₁ first rises through zero at 2.76 eV, but with an ε₂ of 9.1 that is too damped to count as a plasmon. The lowest zero that is sharp, or has little loss, is the plasmon at 15.00 eV.", "For light polarised across c, the ε₂ of the transitions between bands is already over 1 at 0.3 eV, the lowest energy that is looked at, so no onset is given. A clear window, in which it stays under 1 just above the plasmon, is looked for only where the plasmon lies under 5 eV.", "At 633 nm, by axis, ε is −5.2 + 12i across c and −18 + 15i along c. Depending on the polarisation, it reflects 56% across c and 76% along c, a contrast of 20 points.", "The absorption of a small sphere of it in water has no strong, clear peak between 0.5 and 5 eV, but rises to 58 μm² per μm³ by 5 eV. The sphere's plasmon needs ε₁ near −3.5 and a small ε₂.", "From 5.79 eV to 7.13 eV, ε₁ is negative for one polarisation and positive for another, and that is the widest of several such stretches. But to count as hyperbolic it has to be larger in size than ε₂ in both, and no such range is 0.05 eV wide. Within that stretch it comes nearest at 6.12 eV, where ε is 0.74 + 5.2i across c and −1.1 + 5.9i along c.", "ε₁ only grazes zero at the plasmon of 15.00 eV, so a small change in ε₁ would remove that crossing. At energies just above the plasmon it stays under 0.04, and it turns negative again at 15.27 eV. Its widest positive stretch after that is from 16.48 eV to the spectrum's end, at 24.00 eV."]}, "run_times": {"this_property": ["r²SCAN single point with independent-particle optics (10 atoms, 300 k-points, 87 empty bands, k·p interpolation between 75 of the k-points): 20 s on 16 vCPUs (Intel Xeon)."]}}